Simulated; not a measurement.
{"formula": "C14H12F2MgO6", "space_group": "P2_1/c", "property": "refractive index and optical absorption", "method": {"name": "r²SCAN+rVV10 by independent particles, moved to HSE06's gap, without excitons, local fields, phonons or spin–orbit coupling", "program": "dft", "known_error": "In our tests on 54 crystals with direct gaps over 1.2 eV, it missed the refractive index measured below the gap by 3% on average, while Abbe numbers were about a quarter too high, and absorption near the edge was often only half the measured."}, "notes": ["Local fields would lower the index and the absorption most for light polarised perpendicular to its layers. In our tests on four layered semiconductors, that index less the one within the layers was 0.2 to 0.6 too high, so a large birefringence may be half the real one, and a small one many times too small or of the wrong sign.", "Coordinates of k are in the reciprocal axes of the conventional cell.", "The remaining notes are on the crystal's structure and ground state.", "The gap in r²SCAN+rVV10 is typically 20 to 30% too narrow, by our tests."], "structure": {"cell": {"a": 14.773, "b": 6.618, "c": 7.112, "beta": 100.89}, "sites": [["Mg", "2a", 0, 0, 0], ["H", "4e", 0.0306, 0.143, 0.4038], ["H", "4e", 0.0747, 0.1289, 0.621], ["H", "4e", 0.2085, 0.1208, 0.9164], ["H", "4e", 0.2522, 0.0162, 0.3881], ["H", "4e", 0.3735, 0.1666, 0.08], ["H", "4e", 0.4163, -0.0293, 0.561], ["C", "4e", 0.1254, 0.7298, 0.287], ["C", "4e", 0.2217, 0.7005, 0.3893], ["C", "4e", 0.2549, 0.5073, 0.4438], ["C", "4e", 0.2794, 0.6322, 0.9308], ["C", "4e", 0.3455, 0.4807, 0.5353], ["C", "4e", 0.3699, 0.6559, 0.0251], ["C", "4e", 0.4008, 0.6506, 0.5738], ["O", "4e", 0.0649, 0.2207, 0.5116], ["O", "4e", 0.0687, 0.5816, 0.2813], ["O", "4e", 0.103, 0.6035, 0.7092], ["F", "4e", 0.4887, 0.6265, 0.6662]], "relaxed_in": "r²SCAN+rVV10", "starting_structure": "a measured one from the Crystallography Open Database"}, "values": {"refractive_index_at_long_wavelengths": 1.7, "electronic_permittivity": 2.9, "refractive_index_at_589_nm": 1.75, "refractive_index_at_589_nm_by_polarisation": {"at 19° from c": 1.48, "along b": 1.81, "at 30° from a": 1.91}, "birefringence_at_long_wavelengths": 0.379, "birefringence_at_589_nm": 0.43, "abbe_number": 23, "onset_of_direct_absorption_at_1_per_μm_eV": 4.89, "onset_above_band_gap_eV": 0.05, "onset_of_direct_absorption_at_10_per_μm_eV": 4.94, "direct_absorption_at_589_nm_per_μm": 0, "efficiency_of_an_ideal_solar_cell_0.5_μm_thick_by_direct_absorption_percent": 0.0}, "ground_state": {"method": "r²SCAN+rVV10", "program": "dft", "energy_above_hull_meV_per_atom": 216, "magnetic_order": "none"}, "notes_on_the_results": {"notes": ["Every transition is moved up by 0.81 eV, which makes the least direct gap 4.86 eV, as in HSE06. That is also its band gap, to within 0.02 eV.", "The transition across r²SCAN+rVV10's least direct gap, at a point near k = (0.33, 0, −0.2), is weak: its Kane energy 2|p|²/m is 0.05 eV, as a mean over polarisations. The first transition at that point whose mean Kane energy is 1 eV or more lies 0.21 eV higher. But absorption is strong just above that gap, so the transition across the least direct gap doesn't describe the edge.", "The polarisations' onsets lie close together: their spread, from where one reaches 1 per μm to where all do, is 0.08 eV.", "Up to 12 eV, the mean ε₂, smoothed by 0.1 eV, has 5 peaks, of which the lowest in energy and the most prominent are 5.9 at 5.1 eV, 4.2 at 5.9 eV, 3.3 at 6.4 eV and 1.1 at 8.2 eV.", "The onsets share the error of HSE06's gap. In our tests on crystals other than halides to which it gave 4 to 6 eV, HSE06 missed 14 measured band gaps by 0.4 eV on average, nearly always too narrow, and 28 edges of absorption by as much, either way."]}, "run_times": {"this_property": ["HSE06 single point with band energies (70 atoms, 8 k-points, bands at 6 k-points): 38 s on 16 vCPUs (AMD EPYC).", "r²SCAN+rVV10 single point with independent-particle optics (70 atoms, 24 k-points, 295 bands, k·p interpolation between the k-points): 49 s on 16 vCPUs (AMD EPYC).", "r²SCAN+rVV10 single point with independent-particle optics (70 atoms, 24 k-points, 1 k-point for the optics, 105 empty bands): 42 s on 16 vCPUs (AMD EPYC).", "Together these used 34 vCPU-minutes."]}}